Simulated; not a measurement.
{"formula": "TmPtSb", "space_group": "F-43m", "property": "point defect", "of": {"defect": "Pt vacancy"}, "method": {"name": "r²SCAN supercell at one k-point, searched from several starting structures in PBEsol, corrected for its size, and set against HSE06's band edges", "program": "VASP 6.6.1, with our DFT code for the band edges and the permittivity, and pydefect 0.10.1 for the correction"}, "notes": ["The remaining notes are on the crystal's structure and ground state.", "Tm is calculated as trivalent, with its 4f electrons held in the core, so their moment and levels are left out. Its PAW file is pslibrary's, regenerated with an added f projector that was set by agreement with VASP.", "Tm's empty 4f level may really lie below the conduction band, and narrow the gap.", "The ground state's band edges weren't searched for again with spin–orbit coupling, so its gap with that may be too wide. The ground state's two gaps alone don't show whether spin–orbit coupling has inverted the bands.", "With spin–orbit coupling a gap in r²SCAN is usually too narrow, unless the bands are inverted, so it needn't be nearer the real one than the gap without.", "The ground state's values with spin–orbit coupling are our DFT code's without it, plus the changes that VASP finds in r²SCAN, since our DFT code can't add it with our PAW files that hold 4f electrons in the core."], "caution": "Some of these results are doubtful; see the notes after them.", "values": {"host_band_gap_eV": 0.61, "stable_charges": [0], "transition_levels": [], "formation_energy_with_fermi_level_at_valence_band_top_eV": {"0": 0.58}, "formation_energy_with_fermi_level_in_mid_gap_eV": 0.58, "growth_for_these_energies": {"favours_the_defect": "most", "chemical_potentials_from_elements_at_0_K_eV": {"Pt": -1.51}, "in_equilibrium_with": ["solid TmSb from the Materials Project"]}, "opposite_growth": {"chemical_potentials_from_elements_at_0_K_eV": {"Pt": -0.54}, "in_equilibrium_with": ["solid PtSb₂ from the Materials Project", "solid TmPt₃ from the Materials Project"], "adds_to_formation_energy_eV": 0.97}}, "structure": {"cell": {"a": 6.511}, "sites": [["Tm", "4a", 0, 0, 0], ["Pt", "4c", 0.25, 0.25, 0.25], ["Sb", "4b", 0.5, 0.5, 0.5]], "relaxed_in": "r²SCAN", "starting_structure": "a calculated one from the Materials Project"}, "ground_state": {"method": "r²SCAN", "program": "our DFT code", "energy_above_hull_meV_per_atom": 0, "magnetic_order_without_4f_moments": "none"}, "notes_on_the_results": {"notes": ["Charges from +2 to −2 were calculated, in a supercell of 48 atoms whose images lie 11.3 Å apart. There, at one mean-value k-point, away from Γ, VASP relaxed ten defect structures with PBEsol, and then, with r²SCAN, the best at each charge that the defect held. A relaxation stops, often at its first step in the second functional, once it is predicted to gain under 4 meV more in the first or 8 meV in the second, and that gain is counted. One that runs out of steps may have up to 50 meV left. The size correction (after Kumagai and Oba) uses a static permittivity of 16.8, from our DFT code's perturbation theory with r²SCAN. That functional gives this crystal a direct gap of only 0.29 eV, so the permittivity is a rough one, from a coarse k-mesh that avoids the points of high symmetry.", "Aligned by the mean electrostatic potential, HSE06's valence-band top lies 0.14 eV below r²SCAN's, and its conduction-band bottom 0.20 eV above r²SCAN's, whose gap is 0.28 eV with the supercell's settings. These values leave out spin–orbit coupling, which narrows the ground state's gap by 0.23 eV. The 4f electrons of Tm are held in the core, so any band edge, level or trapping that they would bring is left out. Unless it is said below, a deep level stays put while those edges move, so its depth changes by that edge's shift.", "The defect is neutral at every Fermi level, with no level in the gap.", "At a charge of 0, its 4 nearest Tm (at first 2.82 Å away) move about 0.15 Å inwards, and its 4 nearest Sb (at first 2.82 Å away) move by under 0.05 Å on average.", "The remaining notes are on the crystal's structure and ground state.", "Without spin–orbit coupling, a narrow gap in r²SCAN of a compound of Sb, Te, Hg or Tl can be too wide as well as too narrow."], "on_the_method": {"known_error": "This sort of defect wasn't checked systematically, but donors' levels deeper than 0.1 eV were 0.4 eV from measured ones on average, and anion vacancies' 0.6 eV; formation energies were 0.5 eV off for Schottky and Frenkel pairs, nearly all in halides, and a like calculation of neutral oxygen vacancies was 0.8 eV off."}}, "run_times": {"this_property": ["Our DFT code, r²SCAN single point (3 atoms, 5×5×5 k-mesh): 4 s on 4 vCPUs (AMD EPYC).", "Our DFT code, HSE06 single point (3 atoms, 6×6×6 k-mesh): 12 s on 16 vCPUs (AMD EPYC).", "Our DFT code, HSE06 single point with band energies (3 atoms, 6×6×6 k-mesh, bands at 2 k-points): 25 s on 16 vCPUs (AMD EPYC).", "Our DFT code, r²SCAN single point with band energies (3 atoms, 7×7×7 k-mesh, bands at 4 k-points): 5 s on 4 vCPUs (AMD EPYC).", "Our DFT code, r²SCAN DFPT permittivity and Born charges with their ground state (3 atoms, 5×5×5 k-mesh): 31 s on 4 vCPUs (AMD EPYC).", "Our DFT code, r²SCAN DFPT Γ-point phonons with their ground state (3 atoms, 5×5×5 k-mesh): 48 s on 4 vCPUs (AMD EPYC).", "pydefect, finite-size charge corrections, 8 runs: 2 s each on 4 vCPUs, summing to 16 s.", "Its runs, timed or not, include those on the perfect crystal, and any on an element, but not those behind its hull of competing phases."]}}